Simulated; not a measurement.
{"formula": "Pd8Cu2Ag", "space_group": "C2/m", "property": "magnetic ground state among collinear orders", "method": {"name": "r²SCAN", "program": "dft", "known_error": "On metals with no moment on V to Ni or in an f shell in our tests, it told rightly whether a magnet has a net moment or is an antiferromagnet in 4 of 7, gave moments to 7 of 18 that have no magnetic order, and made weak magnets' moments several times too large. Its competing phases and elements may have used any of our builds. Put on one zero, their energies agreed within 0.13 meV per atom in nine of ten, but about one magnetic run in fifty ended in another state."}, "notes": ["The moments are spins alone, and a site's is that within a sphere whose radius is about 0.4 of its atom's shortest bond.", "A label such as Pd1 counts that element's sites, in the structure's order."], "caution": "Some of these results are doubtful; see the notes after them.", "values": {"magnetic_order": "ferromagnetic", "kind_of_order_is_decided_in_this_method": false, "net_moment_μB_per_formula_unit": 0.56, "magnetisation_T": 0.041, "site_moments_μB": {"Pd1": 0.08, "Pd2": 0.05, "Pd3": 0.08, "Pd4": 0.07}, "spin_polarisation_at_fermi_level_percent": -10, "list_of_orders": [{"order": "parallel spins", "energy_meV_per_magnetic_atom": 0}, {"order": "no moments", "energy_meV_per_magnetic_atom": 0.2}]}, "structure": {"cell": {"a": 13.965, "b": 3.843, "c": 6.219, "beta": 106.42}, "sites": [["Pd", "4i", 0.097, 0, 0.4615], ["Pd", "4i", 0.184, 0, 0.9137], ["Pd", "4i", 0.3573, 0, 0.8001], ["Pd", "4i", 0.4508, 0, 0.2745], ["Cu", "4i", 0.2719, 0, 0.3638], ["Ag", "2a", 0, 0, 0]], "relaxed_in": "r²SCAN", "starting_structure": "a calculated one from the Alexandria database"}, "ground_state": {"method": "r²SCAN", "program": "dft", "energy_above_hull_meV_per_atom": 15}, "notes_on_the_results": {"notes": ["By their coarse meshes of k-points, the list's energies can be several meV off.", "The polarisation is averaged over about 0.1 eV, and is negative since it favours the minority spin.", "The magnetic order is undecided, since the lowest states are too close to rank with confidence. One of them has no moments, and the values are for another. DFT often gives a metal weak moments that the real one lacks, so this one's may not be real.", "This is the lowest state found from ten collinear starts. The list's distances and energies, per Pd, are from rougher runs with fewer k-points, on the structure relaxed from parallel spins. With the two compared states relaxed and with the full k-points, the best other state lies 0.1 meV per Pd higher."]}}